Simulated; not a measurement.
{"formula": "Fe3Rh4Cu", "space_group": "R-3m", "property": "relaxed structure and formation energy", "method": {"name": "r²SCAN", "program": "dft", "known_error": "On magnetic metals in our tests, it missed measured formation enthalpies by 0.08 eV per atom and volumes by 2% on average. Its competing phases and elements may have used any of our builds. Put on one zero, their energies agreed within 0.13 meV per atom in nine of ten, but about one magnetic run in fifty ended in another state."}, "notes": ["A learned potential took the relaxation's first steps, and DFT finished it. No distortion of lower symmetry was looked for, except any that an order of spins or orbitals brings, so the crystal may be unstable against one.", "The hull is built from a list of measured and predicted phases of these elements, in the same method. Most of those were relaxed by a learned potential and then loosely by DFT, which in a few left the potential's cell as it was.", "In our tests the cohesive energies of 22 transition metals missed by 0.4 eV per atom on average, and a compound carries its elements' errors in proportion.", "The states at the Fermi level are averaged over about 0.1 eV.", "A label such as Fe1 counts that element's sites, in the structure's order.", "The formation energy is relative to ferromagnetic bcc Fe, fcc Rh and fcc Cu.", "Our list of phases has no other structure of this formula, so none was compared.", "r²SCAN puts the magnetic metals Cr, Fe and Co too low in energy beside many of their compounds, so one that has been made can seem unstable, most of all where that element is among its competing phases. In our tests, the formation energies of CoSb, Co₂P, Zr₂Co, HfCo₂, FeGe, FeSi and Cr₃Si lay about 0.1 to 0.2 eV per atom above measured ones, but those of Pt's alloys with Cr or Fe (CrPt₃, FePt, FePt₃ and Fe₃Pt) lay about as far below.", "The calculation leaves out spin–orbit coupling, which is strong on Rh, and can change or remove the moments, and with them the order and any gap.", "r²SCAN can give a metal moments that are too large, or that the real one lacks, and can choose the wrong order."], "values": {"formation_energy_eV_per_atom": -0.207, "energy_above_hull_meV_per_atom": 0, "cohesive_energy_eV_per_atom": 5.16, "band_gap_eV": 0.0, "states_at_fermi_level_per_eV_per_atom": 0.37, "unenhanced_sommerfeld_coefficient_mJ_per_K2_per_mol_of_atoms": 0.88, "density_g_per_cm3": 10.1, "volume_Å3_per_atom": 13.21, "magnetic_order": "ferromagnetic", "kind_of_order_is_decided_in_this_method": true, "net_moment_μB_per_formula_unit": 13.71, "dimensions_of_bonding": 3, "is_polar": false, "nearest_neighbours_Å": {"Fe–Rh": 2.53, "Rh–Cu": 2.6}, "neighbours": {"Fe1": "8 Rh (2 at 2.53 and 6 at 2.57 Å) and 6 Fe at 3.02 Å", "Fe2": "8 Rh at 2.54 to 2.62 Å, 3 Cu at 2.94 Å and 3 Fe at 3.02 Å", "Rh1": "5 Fe (1 at 2.53, 3 at 2.54 and 1 at 2.56 Å), 3 Cu at 2.60 Å and 6 Rh (3 at 2.97 and 3 at 3.04 Å)", "Rh2": "7 Fe (3 at 2.57, 1 at 2.61 and 3 at 2.62 Å), 1 Cu at 2.62 Å and 6 Rh (3 at 2.93 and 3 at 2.97 Å)", "Cu": "8 Rh (6 at 2.60 and 2 at 2.62 Å) and 6 Fe at 2.94 Å"}, "lowest_mixture_of_other_formulas": [{"formula": "Fe5Rh6Cu", "space_group": "Cmmm", "share_of_atoms": 0.9, "formation_energy_eV_per_atom": -0.228, "structure_is_from": "Alexandria"}, {"formula": "Cu", "share_of_atoms": 0.05}, {"formula": "Rh", "share_of_atoms": 0.05}], "energy_above_that_mixture_meV_per_atom": -1}, "structure": {"cell": {"a": 4.211, "c": 20.648}, "sites": [["Fe", "3a", 0, 0, 0], ["Fe", "6c", 0, 0, 0.2468], ["Rh", "6c", 0, 0, 0.1226], ["Rh", "6c", 0, 0, 0.3731], ["Cu", "3b", 0, 0, 0.5]], "relaxed_in": "r²SCAN", "before_relaxation": {"source": "a guess, made by putting other elements into another crystal's structure, and relaxing or resizing it with learned potentials", "space_group": "R-3m", "cell": {"a": 4.211, "c": 20.658}, "sites": [["Fe", "3a", 0, 0, 0], ["Fe", "6c", 0, 0, 0.2474], ["Rh", "6c", 0, 0, 0.1231], ["Rh", "6c", 0, 0, 0.3732], ["Cu", "3b", 0, 0, 0.5]]}}, "notes_on_the_results": {"notes": ["The relaxed crystal is itself among the listed phases, one built by analogy with a form of Sc₃Rh₄Cu."]}, "run_times": {"relaxation_and_ground_state": ["The learned potential PET-OMat, first guess at the structure, which DFT may not use (8 atoms): 7 s on 4 vCPUs (AMD EPYC).", "r²SCAN single point, 12 runs: from 6 s (8 atoms, 108 k-points, spin-polarised) to 53 s (16 atoms, 169 k-points, spin-polarised, light settings) on 4 vCPUs, summing to 5.1 min.", "r²SCAN single point, 6 runs (spin-polarised): from 15 s (16 atoms, 196 k-points, light settings) to 36 s (32 atoms, 108 k-points, light settings) on 16 vCPUs, summing to 2.2 min.", "r²SCAN relaxation, 3 runs (spin-polarised): from 10 s (8 atoms, 392 k-points, 4 steps) to 18 s (16 atoms, 196 k-points, 5 steps) on 16 vCPUs (Intel Xeon), summing to 45 s.", "r²SCAN single point with band energies (8 atoms, 864 k-points, bands at 213 k-points, spin-polarised): 14 s on 16 vCPUs (Intel Xeon).", "Together these used 71 vCPU-minutes."]}}